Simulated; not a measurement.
{"formula": "RuSe2", "space_group": "P2_1/m", "property": "spin–orbit splittings at the band edges", "method": {"name": "r²SCAN with spin–orbit coupling", "program": "dft", "known_error": "In our tests on 11 semiconductors with no atom heavier than tellurium, r²SCAN's split-off energies were typically 5% under the measured ones (in Carrier and Wei, arXiv:cond-mat/0403409), while its gaps are usually too narrow, and its spin splittings have had only one test against measurement (Sakano et al., arXiv:1205.3005)."}, "notes": ["The bands, and so the gap, were made self-consistent with spin–orbit coupling, with no atom moved.", "The crystal has an inversion, which with time reversal keeps every level twofold, so no band's spins are split.", "Coordinates of k are in the reciprocal axes of the conventional cell."], "caution": "Some of these results are doubtful; see the notes after them.", "structure": {"cell": {"a": 5.781, "b": 3.577, "c": 5.849, "beta": 89.44}, "sites": [["Ru", "2e", 0.1992, 0.25, 0], ["Se", "2e", 0.5858, 0.25, 0.2133], ["Se", "2e", 0.9027, 0.25, 0.7228]], "relaxed_in": "r²SCAN+rVV10", "starting_structure": "a calculated one from the Alexandria database"}, "values": {"r²SCAN_gap_without_the_coupling_eV": 0.17, "r²SCAN_gap_with_the_coupling_eV": 0.11, "valence_top_at": "near k = (0, 0.13, 0)", "conduction_bottom_at": "zone-boundary point k = (0, 0, 0.5)", "valence_spin_splitting_meV": 0, "valence_spin_splitting_coefficient_α_eV_Å": 0, "conduction_spin_splitting_meV": 0, "conduction_spin_splitting_coefficient_α_eV_Å": 0}, "measured": ["Measured on RuSe2 (Pa-3): band gap 0.9 eV.", "Measured on RuSe2 (Pa-3): band gap 0.76 eV (single crystal, optical absorption)."], "ground_state": {"method": "r²SCAN+rVV10", "program": "dft", "energy_above_hull_meV_per_atom": 139, "magnetic_order": "none"}, "notes_on_the_results": {"notes": ["In so narrow a gap the coupling may have inverted the bands, which this calculation doesn't check.", "Without the coupling, neither edge is a threefold level that lies clear of the other bands, so no split-off energy is given.", "The remaining notes are on the crystal's structure and ground state.", "The crystal lies 139 meV per atom above another structure of this formula, a measured one (COD 9014395) in space group Pa-3.", "In r²SCAN+rVV10, a gap as narrow as this crystal's is often half the real one, or less."]}, "run_times": {"this_property": ["r²SCAN single point, 2 runs (6 atoms): 3 s (72 k-points) and 6 s (300 k-points) on 4 vCPUs (AMD EPYC).", "r²SCAN single point with band energies (6 atoms, 180 k-points, bands at 295 k-points): 4 s on 16 vCPUs (AMD EPYC).", "r²SCAN single point with band energies, 2 runs (6 atoms, 180 k-points): 4 s (bands at 9 k-points) and 5 s (bands at 34 k-points) on 4 vCPUs (AMD EPYC).", "r²SCAN+SOC single point with band energies (6 atoms, 128 k-points, with a search for the band edges over many further k-points): 5 s on 16 vCPUs (AMD EPYC).", "Together these used 3.6 vCPU-minutes."]}}